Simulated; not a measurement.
{"formula": "RaCaCl4", "space_group": "P2/c", "property": "spin–orbit splittings at the band edges", "method": {"name": "r²SCAN with spin–orbit coupling", "program": "dft", "known_error": "In our tests on 11 semiconductors with no atom heavier than tellurium, r²SCAN's split-off energies were typically 5% under the measured ones (in Carrier and Wei, arXiv:cond-mat/0403409), while its gaps are usually too narrow, and its spin splittings have had only one test against measurement (Sakano et al., arXiv:1205.3005)."}, "notes": ["The bands, and so the gap, were made self-consistent with spin–orbit coupling, with no atom moved.", "The crystal has an inversion, which with time reversal keeps every level twofold, so no band's spins are split.", "The remaining notes are on the crystal's structure and ground state.", "Nearly all the compounds of Ra from which the hull is built are copies of like elements' compounds, so a missing competing phase is likelier than usual.", "The gap of a halide in r²SCAN+rVV10 is typically 25 to 35% too narrow, by our tests."], "structure": {"cell": {"a": 7.082, "b": 7.329, "c": 7.316, "beta": 99.21}, "sites": [["Ra", "2e", 0, 0.2334, 0.25], ["Ca", "2f", 0.5, 0.6733, 0.25], ["Cl", "4g", 0.2636, 0.4457, 0.993], ["Cl", "4g", 0.2578, 0.0689, 0.6017]], "relaxed_in": "r²SCAN+rVV10", "starting_structure": "a guess, made by putting other elements into another crystal's structure, with its cell estimated from like compounds, by learned potentials and a fit to DFT's volumes"}, "values": {"r²SCAN_gap_without_the_coupling_eV": 5.93, "r²SCAN_gap_with_the_coupling_eV": 5.9, "valence_top_at": "Γ", "conduction_bottom_at": "Γ", "valence_spin_splitting_meV": 0, "valence_spin_splitting_coefficient_α_eV_Å": 0, "conduction_spin_splitting_meV": 0, "conduction_spin_splitting_coefficient_α_eV_Å": 0}, "ground_state": {"method": "r²SCAN+rVV10", "program": "dft", "energy_above_hull_meV_per_atom": 33, "magnetic_order": "none"}, "notes_on_the_results": {"notes": ["Without the coupling, neither edge is a threefold level that lies clear of the other bands, so no split-off energy is given."]}, "run_times": {"this_property": ["r²SCAN single point, 2 runs (12 atoms): 7 s (36 k-points) and 13 s (120 k-points) on 4 vCPUs (AMD EPYC).", "r²SCAN single point with band energies (12 atoms, 36 k-points, bands at 72 k-points): 17 s on 16 vCPUs (Intel Xeon).", "r²SCAN single point with band energies (12 atoms, 36 k-points, bands at 5 k-points): 7 s on 4 vCPUs (AMD EPYC).", "r²SCAN+SOC single point with band energies (12 atoms, 36 k-points, with a search for the band edges over many further k-points): 4.6 min on 16 vCPUs (Intel Xeon).", "Together these used 80 vCPU-minutes."]}}